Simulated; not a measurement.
{"formula": "(NH4)2CuCl4·2H2O", "space_group": "P4_2/mnm", "property": "band gap and magnetic moments under pressure", "method": {"name": "r²SCAN+rVV10, from cells of slightly less and more volume with the shape and atoms relaxed, at 0 K", "program": "dft", "known_error": "In our tests of r²SCAN on nine mostly stiff crystals without moments, the gap's dE/d ln V was on average 1.0 eV from the measured one and its dE/dP 7 meV per GPa, though a soft crystal's error per GPa can be many times that, and those tests say nothing of a magnet's slopes."}, "notes": ["Its molecules, chains or layers are only weakly bound to one another, so the modulus, and any slope per GPa, is rough.", "The remaining notes are on the crystal's structure and ground state.", "r²SCAN binds monovalent Cu in oxides too weakly against divalent Cu and the metal, by about 0.1 eV for each Cu atom in our test against measurement. So it makes Cu₂O unstable against CuO and Cu, though the real one is stable. r²SCAN binds monovalent Cu in halides too weakly against divalent Cu and the metal, by 0.3 to 0.5 eV for each Cu atom in our tests against measurement. So it makes the real CuCl, CuBr and CuI unstable, and halides with less Cu too stable.", "Without a U, the gap in r²SCAN+rVV10 of a compound with moments on an open d shell can be several times too narrow.", "r²SCAN+rVV10 can choose the wrong magnetic order, or give one to a crystal that really has none."], "values": {"gap_slope_with_pressure_meV_per_GPa": -89.9, "gap_slope_with_log_volume_eV": 2.35, "least_direct_gap_slope_with_log_volume_eV": 2.42, "log_moment_slope_with_log_volume": 0.06, "hydrostatic_bulk_modulus_GPa": 26.2}, "structure": {"cell": {"a": 7.432, "c": 7.836}, "sites": [["N", "4d", 0, 0.5, 0.25], ["H", "8j", 0.0762, 0.0762, 0.3204], ["H", "16k", 0.075, 0.4154, 0.1746], ["Cu", "2a", 0, 0, 0], ["O", "4e", 0, 0, 0.2469], ["Cl", "4f", 0.218, 0.218, 0], ["Cl", "4g", 0.2775, 0.7225, 0]], "relaxed_in": "r²SCAN+rVV10", "starting_structure": "a calculated one from the Materials Project"}, "ground_state": {"method": "r²SCAN+rVV10", "program": "dft", "energy_above_hull_meV_per_atom": 6, "band_gap_eV": 1.37, "magnetic_order": "ferromagnetic"}, "notes_on_the_results": {"notes": ["With 2% less and more volume (steps of 0.02 in ln V), and the shape and atoms relaxed, in the same magnetic order, the pressure changes by +0.55 and −0.50 GPa, which is a bulk modulus of 26.2 GPa. Each 1% of volume changes a by 0.39% and c by 0.21%.", "The r²SCAN+rVV10 gap changes by −48 meV when squeezed and by +46 meV when stretched, so dE/d ln V is 2.35 eV and dE/dP is −89.9 meV per GPa.", "The least direct gap changes by −49 meV when squeezed and by +48 meV when stretched, so its dE/d ln V is 2.42 eV and its dE/dP is −92.4 meV per GPa.", "The integral of the spin density's size, which is 0.05 μB per atom, changes by −0.12% when squeezed and by +0.11% when stretched, so d ln m/d ln V is 0.06. The net moment doesn't change.", "The remaining notes are on the crystal's structure and ground state.", "The crystal lies 6 meV per atom above another structure of this formula, one from the Materials Project in space group Pm."]}, "run_times": {"this_property": ["r²SCAN+rVV10 relaxation in a fixed cell, 5 runs (42 atoms, 5×5×5 k-mesh, spin-polarised): from 13 s (1 step) to 31 s (6 steps) on 16 vCPUs (AMD EPYC), summing to 1.9 min.", "r²SCAN+rVV10 single point with band energies, 3 runs (42 atoms, 5×5×5 k-mesh, bands at 23 k-points, spin-polarised): 14 to 17 s each on 16 vCPUs (AMD EPYC), summing to 46 s.", "Together these used 43 vCPU-minutes."]}}